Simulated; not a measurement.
{"material": "amorphous In₄₆Zn₃₆Sn₁₈ oxide", "family": "amorphous oxide semiconductors", "design": {"base": "In", "second": "Sn", "second_percent": 18, "third": "Zn", "third_percent": 36, "fourth": null, "fourth_percent": 0}, "nominal_atomic_percent": {"In": 19.09, "O": 58.51, "Sn": 7.47, "Zn": 14.94}, "method": "One cell of this glass, which learned potentials quenched from the melt and DFT then relaxed. One cell's values scatter about the glass's. Springs kept the hot anions from pairing. So fast a quench leaves more disorder than a real glass has, and the composition may really crystallise or unmix. VASP then calculated the cells in r²SCAN+rVV10 at one k-point, without spin. A cell counts as relaxed if no force is over 0.15 eV/Å. A learned potential proposes how the ions follow a strain or a field, and directions in which it slides are pinned. That can leave one cell's modulus a fifth too high. The moduli are Voigt's averages, an upper bound. Neighbours are counted within 1.32 times the cation's usual distance to its three nearest anions, and their means are over the cations. The mean bond length averages each kind of bond's median. The formation energy is from the elements' crystals and molecules, whose runs had their own cutoff and k-meshes, with no correction. The electrons' responses are plain r²SCAN's. The spectrum is of independent electrons on a finer mesh, with the empty bands raised by HSE06's shift. Tauc's line is fitted where α is 30,000 to 200,000 per cm, and no gap is given where it ends well below the cells' lowest transitions. The index is at 633 nm, from ε∞ in a finite field, with that spectrum's dispersion.", "check_against_measurements": {"summary": "Against measurements on dense films and bulk glasses of oxides and oxynitrides, this method's mean error, and its root-mean-square error in a change, were: density 1% low and 5% (45 cases); Young's modulus 18% low and 21% (29 cases); index 1% high and 3% (34 cases); dielectric constant κ 3% low and 37% (76 cases); Tauc gap 13% low and 23% (31 cases, and 1 with no value). Over amorphous materials of all sorts, they were 1% high and 2% for 50 bond lengths, and 1% high and 13% for 53 coordination numbers. No formation energy or thermal conductivity was compared.", "properties": {"density": {"bar": "met", "least_change_taken_as_resolved": "12%"}, "Young's modulus": {"bar": "missed, with an error in a change of 21% (23% among films), against a bar of 11% and 64% for predicting no change", "least_change_taken_as_resolved": "26%"}, "refractive index": {"bar": "missed, with an error in a change of 4.1% among films, against a bar of 3.5% and 19% for predicting no change", "least_change_taken_as_resolved": "7%"}, "dielectric constant κ": {"bar": "missed, with an error in a change of 37% (45% among films), against a bar of 15% and 90% for predicting no change", "least_change_taken_as_resolved": "57%"}, "mean bond length": {"bar": "missed, with an error in a change of 2.7% among films, against a bar of 2% and 22% for predicting no change", "least_change_taken_as_resolved": "4%"}, "mean coordination number": {"bar": "missed, with an error in a change of 13% (15% among films), against a bar of 10% and 69% for predicting no change", "least_change_taken_as_resolved": "17%"}}}, "atoms_in_the_cell": {"In": 20, "O": 59, "Sn": 7, "Zn": 15}, "density_g_per_cm3": 6.658, "youngs_modulus_gpa": 112.017, "mean_coordination": 5.286, "mean_bond_length_angstrom": 2.099, "formation_energy_ev_per_atom": -1.725, "bulk_modulus_gpa": 122.303, "shear_modulus_gpa": 41.569, "failures": [], "structure_from_the_learned_potential": {"cubic_cell_side_angstrom": 10.813, "positions_angstrom": {"In": [[7.154, 0.425, 4.276], [4.632, 8.694, 6.521], [8.187, 9.7, 0.768], [5.222, 9.409, 1.631], [1.812, 7.53, 8.488], [3.576, 5.526, 6.7], [0.411, 10.327, 0.225], [9.994, 2.508, 9.919], [7.449, 0.951, 8.132], [4.454, 6.463, 3.472], [2.701, 10.319, 3.937], [6.64, 1.628, 0.727], [1.356, 3.287, 6.028], [9.251, 5.489, 4.493], [6.796, 5.993, 6.793], [4.967, 7.031, 9.944], [2.448, 2.009, 1.142], [1.532, 0.164, 7.631], [10.063, 6.862, 10.088], [4.28, 2.935, 8.608]], "O": [[6.555, 8.453, 0.019], [0.029, 4.405, 9.444], [10.628, 7.073, 7.988], [3.162, 10.279, 6.005], [9.828, 10.773, 1.827], [3.751, 8.523, 0.054], [1.931, 9.481, 9.019], [8.467, 2.789, 8.468], [8.715, 8.14, 2.122], [6.123, 5.576, 0.067], [5.955, 9.644, 5.09], [3.187, 3.483, 10.499], [4.907, 9.779, 8.35], [5.667, 1.75, 7.444], [5.797, 7.392, 8.027], [4.984, 0.301, 0.28], [3.545, 8.797, 2.765], [9.75, 8.941, 10.231], [5.613, 1.8, 4.742], [3.95, 6.128, 1.27], [2.516, 3.916, 7.735], [0.071, 1.757, 4.075], [5.546, 2.974, 2.012], [10.274, 4.374, 6.089], [8.898, 9.875, 4.429], [3.107, 2.303, 5.404], [10.621, 9.744, 6.835], [10.451, 4.308, 2.967], [2.106, 5.035, 5.138], [5.86, 3.142, 10.106], [8.169, 5.602, 8.305], [7.874, 5.347, 2.886], [8.662, 2.848, 0.808], [8.415, 1.214, 6.049], [1.322, 6.744, 10.58], [3.426, 1.055, 2.826], [7.811, 0.492, 10.218], [2.222, 6.597, 3.135], [2.901, 3.689, 2.358], [0.74, 9.913, 4.294], [2.605, 7.499, 6.528], [10.518, 7.316, 4.501], [5.0, 6.819, 5.509], [10.731, 0.626, 9.294], [0.402, 2.195, 0.93], [0.398, 1.582, 6.7], [7.583, 4.274, 5.546], [0.815, 8.744, 1.662], [5.049, 4.497, 4.09], [2.333, 0.117, 0.421], [8.648, 5.828, 0.208], [6.82, 10.696, 2.18], [3.133, 1.149, 8.577], [8.053, 2.148, 3.341], [8.14, 7.124, 5.58], [3.343, 6.143, 8.894], [7.919, 9.759, 7.785], [5.279, 4.475, 7.32], [6.052, 7.65, 2.75]], "Sn": [[10.219, 8.928, 3.132], [4.112, 2.741, 3.72], [10.196, 0.372, 5.385], [9.832, 2.03, 2.419], [4.715, 4.296, 0.745], [3.666, 10.392, 9.792], [2.406, 7.575, 1.347]], "Zn": [[6.059, 3.181, 6.079], [1.493, 4.757, 3.175], [7.393, 4.505, 9.667], [7.326, 6.752, 1.478], [7.042, 8.2, 4.365], [9.19, 4.662, 1.551], [6.928, 3.786, 3.509], [1.532, 6.981, 4.992], [9.98, 5.15, 7.844], [1.931, 4.73, 9.519], [9.641, 9.942, 8.554], [4.356, 0.947, 6.268], [9.705, 8.066, 6.334], [8.86, 3.063, 6.515], [6.656, 8.974, 8.913]]}}, "structure_relaxed_by_dft": {"cubic_cell_side_angstrom": 10.801, "positions_angstrom": {"In": [[7.156, 0.425, 4.273], [4.61, 8.683, 6.525], [8.184, 9.688, 0.762], [5.214, 9.41, 1.637], [1.813, 7.52, 8.478], [3.577, 5.514, 6.688], [0.411, 10.307, 0.223], [9.984, 2.51, 9.906], [7.442, 0.953, 8.12], [4.449, 6.454, 3.468], [2.701, 10.305, 3.941], [6.644, 1.631, 0.728], [1.355, 3.277, 6.007], [9.232, 5.491, 4.484], [6.789, 5.99, 6.793], [4.965, 7.02, 9.937], [2.452, 1.999, 1.131], [1.538, 0.17, 7.627], [10.039, 6.85, 10.061], [4.269, 2.923, 8.594]], "O": [[6.552, 8.444, 0.02], [0.02, 4.402, 9.431], [10.618, 7.064, 7.969], [3.14, 10.267, 6.015], [9.819, 10.769, 1.829], [3.751, 8.513, 0.055], [1.925, 9.469, 9.02], [8.455, 2.799, 8.452], [8.718, 8.121, 2.098], [6.123, 5.566, 0.069], [5.924, 9.661, 5.106], [3.184, 3.481, 10.481], [4.895, 9.771, 8.35], [5.655, 1.738, 7.437], [5.783, 7.385, 8.02], [4.978, 0.317, 0.289], [3.538, 8.788, 2.765], [9.74, 8.927, 10.212], [5.615, 1.801, 4.73], [3.945, 6.118, 1.264], [2.508, 3.905, 7.717], [0.072, 1.761, 4.084], [5.543, 2.974, 2.015], [10.27, 4.37, 6.062], [8.881, 9.859, 4.426], [3.1, 2.283, 5.39], [10.624, 9.729, 6.828], [10.433, 4.29, 2.961], [2.119, 5.025, 5.123], [5.855, 3.128, 10.091], [8.168, 5.629, 8.304], [7.858, 5.347, 2.885], [8.641, 2.84, 0.798], [8.404, 1.206, 6.048], [1.311, 6.731, 10.571], [3.434, 1.046, 2.822], [7.812, 0.49, 10.198], [2.218, 6.587, 3.125], [2.901, 3.679, 2.348], [0.736, 9.912, 4.281], [2.61, 7.487, 6.516], [10.499, 7.301, 4.487], [5.015, 6.824, 5.496], [10.726, 0.634, 9.285], [0.409, 2.205, 0.926], [0.394, 1.585, 6.7], [7.576, 4.28, 5.544], [0.806, 8.724, 1.661], [5.037, 4.495, 4.099], [2.331, 0.095, 0.453], [8.634, 5.814, 0.196], [6.821, 10.688, 2.179], [3.106, 1.157, 8.614], [8.05, 2.152, 3.342], [8.123, 7.122, 5.578], [3.343, 6.13, 8.881], [7.916, 9.747, 7.758], [5.277, 4.47, 7.325], [6.039, 7.65, 2.745]], "Sn": [[10.202, 8.911, 3.13], [4.107, 2.736, 3.713], [10.19, 0.365, 5.385], [9.831, 2.04, 2.419], [4.714, 4.289, 0.742], [3.658, 10.382, 9.796], [2.401, 7.568, 1.342]], "Zn": [[6.054, 3.178, 6.078], [1.491, 4.748, 3.161], [7.393, 4.484, 9.646], [7.312, 6.748, 1.468], [6.994, 8.187, 4.382], [9.173, 4.661, 1.545], [6.914, 3.783, 3.507], [1.526, 6.971, 4.982], [9.965, 5.131, 7.818], [1.92, 4.721, 9.512], [9.637, 9.935, 8.542], [4.383, 0.923, 6.23], [9.675, 8.06, 6.347], [8.857, 3.056, 6.489], [6.657, 8.965, 8.898]]}}, "run_times": ["melt and quench on the learned potential PET-MAD-S 1.6 (with VASP's single points, to correct its pressure), 4 runs (99 to 101 atoms): 3,094 to 3,774 s each on 16 vCPUs (AMD EPYC, Intel Xeon).", "r²SCAN+rVV10 relaxation in VASP, 6 runs (99 to 101 atoms): 974 to 6,393 s each on 16 vCPUs (AMD EPYC, Intel Xeon).", "r²SCAN response to a field in VASP, 4 runs (99 to 101 atoms): 1,783 to 3,645 s each on 16 vCPUs (AMD EPYC, Intel Xeon).", "r²SCAN+rVV10 force constants in VASP, 4 runs (99 to 101 atoms): 1,897 to 2,425 s each on 16 vCPUs (AMD EPYC).", "r²SCAN+rVV10 elastic constants in VASP, 6 runs (99 to 101 atoms): 2,773 to 3,725 s each on 16 vCPUs (AMD EPYC).", "HSE06 levels in VASP, 4 runs (99 to 101 atoms): 285 to 485 s each on 16 vCPUs (AMD EPYC, Intel Xeon).", "r²SCAN optical spectrum in VASP, 4 runs (99 to 101 atoms): 2,039 to 2,946 s each on 16 vCPUs (AMD EPYC).", "melt and quench on the learned potential PET-MAD-S 1.6, 2 runs (99 atoms): 2,624 to 4,159 s each on 16 vCPUs (AMD EPYC)."]}